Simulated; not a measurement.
{"series": "2 H at the O vacancy of amorphous Al₂O₃ in a stack of amorphous Al₂O₃ on amorphous InGa₃Zn₂O₈, by its depth at interface 1, amorphous InGa₃Zn₂O₈ under amorphous Al₂O₃", "what_changes": "its depth, and with it the local bonds and strain, which differ from site to site", "about": "These values are gathered from the members' own records, and the series may have further members that aren't given here. A pair of members is compared in the methods that have both. The methods disagree on it if two put it in opposite orders, each by more than any stated margin, and it's otherwise too close to tell if one is within that margin. Signs are counted likewise. A percentage is null where the mean size is within the margin. Agreement between methods doesn't show that they're right.", "quantities": [{"quantity": "the binding energy against the free atoms or radicals, in eV, with the Fermi level at mid-gap in amorphous InGa₃Zn₂O₈", "methods_and_checks": ["Plane-wave PAW DFT, with waves that fade out about a cutoff of 510 eV and end at 561, the one k-point (¼, ¼, ¼) and 0.01 eV of Gaussian smearing. The meta-GGA r²SCAN and the screened hybrid HSE06 each relaxed all the atoms, at a fixed lattice. The learned potential PET-MAD proposed the forms. Each defect is in its lowest held charge, and a group such as OH is whole unless a note says otherwise. A layer's band edges are calculated apart, in the same functional on a k-mesh, and lined up by the potential at its inner atoms. They are the bulk material's, and lack a thin layer's confinement, though a monolayer's are those of the lone sheet. A crystal's have r²SCAN's shift from spin–orbit coupling, which nothing else has, and a glass's lie in the tails of its bands. Against 10 measured activation energies of H₂'s reaction with dangling bonds and of the H's loss, with zero-point terms, HSE06 was 0.35 eV off on average (16% of their size). That missed our marks, but beat predicting no change between like cases. The others' mean misses were: HISS 0.36 eV (17%), r²SCAN 0.39 eV (18%). At the Si and Ge of a channel, its barriers counted from H₂ in the gas were on average 0.33 eV too low (21%), and its energies to free an H atom 0.48 eV too high (18%). Some of the measured barriers count from H₂ dissolved in the oxide, which could move that first error by 0.1 eV (6%) either way. Those are all in Si, SiGe, SiC or SiO₂, and no other material's, passivant's or step's energy was checked. r²SCAN's anharmonic X–H stretches were on average 2.6% from 12 measured ones, some of them on free surfaces. That failed our check, as it did no better between like cases than predicting no change. Against 10 measured levels of dangling bonds at Si and SiC under SiO₂, HSE06 was 0.58 eV off on average (28% of the gap). That failed our check, as it did no better between like cases than predicting no change. On Si its +1/0 levels were on average 0.31 eV too low (28%), and its 0/−1 levels 0.13 eV too high (12%). On SiC those of a C adatom over a second-layer C, which may not be the measured centre, were 2.01 eV too high (62%). Against 46 measured levels of main-group defects in bulk crystals, placed in the middle of such stacks' channels, HSE06 gave a value for 43, and was 0.13 eV off on average (7% of the gap). That missed our marks, but beat predicting no change between like cases. Against 24 measured levels of transition metals placed likewise, HSE06 was 0.18 eV off on average (13% of the gap). That passed our check. Against 9 measured levels in insulators, which are less surely assigned, HSE06 gave a value for 7, and was 0.54 eV off on average (8% of the insulator's calculated gap), mostly too low. That missed our marks, but beat predicting no change between like cases. Against 36 measured valence offsets at insulators, HSE06 was 0.73 eV off on average (36% of their size), mostly too low. That missed our marks, but beat predicting no change between like cases. HSE06's isotropic hyperfine couplings were a median of 22% from 9 measured ones. That missed our marks, but beat predicting no change between like cases."], "members": [{"member": "at a depth of 0.7 Å (O134, which was bonded to three Al)", "note": "At mid-gap HSE06 has the charge +2 when bare, and +4 with the passivant. In HSE06's charge +4 the passivant has left the vacancy's neighbours, and bonds only to O130 and O62. That charge's energies and levels are those of the open vacancy with the passivant beside it. This site's other passivants may count from the higher form, so their energies needn't compare with these. Bare: In charge +2 the atoms ended in different forms in HSE06 and r²SCAN, so part of their difference is one of structure. Bare: In HSE06's charge +2 the stack has rebonded well beyond the defect, and an atom over 5 Å away has moved by over 1 Å. Its energy and levels include that rearrangement. With the passivant: In r²SCAN charge +4 lies 0.46 eV lower, by its relaxation alone, once the defect has moved to a site nearby, which isn't counted here. With the passivant: In HSE06 these atoms have left their sites in the clean stack, by up to 1.7 Å: in charge +4, +2, +1 and 0, Al179. The energies and levels of such a charge include that rearrangement. With the passivant: In charge +1 the atoms ended in different forms in HSE06 and r²SCAN, so part of their difference is one of structure. With the passivant: In HSE06 the far atoms' potential fits the model of charge +4 poorly, so its correction is less sure.", "HSE06": 7.11, "HISS": 7.5, "r²SCAN": 6.38}, {"member": "at a depth of 1.2 Å (O101, which was bonded to two Al and one Ga)", "note": "At mid-gap HSE06 has the charge +2 when bare, and +4 with the passivant. Bare: In HSE06's charge +2 and +1 the atoms that have moved or rebonded reach nearly or right across the cell, so that form may need its own periodic images. In HSE06's charge +4 the passivant has left the vacancy's neighbours, and bonds only to O216 and O199. That charge's energies and levels are those of the open vacancy with the passivant beside it. Bare: In r²SCAN charge +2 lies 0.56 eV lower, by its relaxation alone, once the defect has moved to a site nearby, which isn't counted here. Bare: In HSE06 these atoms have left their sites in the clean stack, by up to 1.6 Å: in charge +2, Ga11 and Al164; in charge +1, Al164. The energies and levels of such a charge include that rearrangement. With the passivant: In HSE06 these atoms have left their sites in the clean stack, by up to 1.7 Å: in charge +4, Ga11 and Al164; in charge +2, +1 and 0, Al164. The energies and levels of such a charge include that rearrangement.", "HSE06": 7.51, "HISS": 7.69, "r²SCAN": 6.86}, {"member": "at a depth of 5.2 Å (O79, which was bonded to four Al)", "note": "At mid-gap HSE06 has the charge +2 when bare, and +4 with the passivant. In HSE06's charge +4 the passivant has left the vacancy's neighbours, and bonds only to O217 and O212. That charge's energies and levels are those of the open vacancy with the passivant beside it. In HSE06's charge +3 the passivant has left the vacancy's neighbours, and bonds only to O196 and O71. That charge's energies and levels are those of the open vacancy with the passivant beside it. Bare: In charge +1 the atoms ended in different forms in HSE06 and r²SCAN, so part of their difference is one of structure. With the passivant: In charge +3 the atoms ended in different forms in HSE06 and r²SCAN, so part of their difference is one of structure.", "HSE06": 7.1, "HISS": 7.36, "r²SCAN": 6.51}], "agreement": {"margin": 0.05, "all methods": {"on_each_member's_sign": {"agree": 3, "disagree": 0}, "on_each_pair's_order": {"agree": 2, "disagree": 1}}, "HISS against HSE06": {"on_each_member's_sign": {"agree": 3, "disagree": 0}, "on_each_pair's_order": {"agree": 2, "disagree": 0, "too_close_to_tell": 1}, "mean_difference": 0.277, "mean_absolute_difference_as_percent_of_the_mean_size": 3.8, "mean_absolute_difference_in_changes_between_members_as_percent_of_their_mean_size": 51.2}, "r²SCAN against HSE06": {"on_each_member's_sign": {"agree": 3, "disagree": 0}, "on_each_pair's_order": {"agree": 2, "disagree": 0, "too_close_to_tell": 1}, "mean_difference": -0.657, "mean_absolute_difference_as_percent_of_the_mean_size": 9.1, "mean_absolute_difference_in_changes_between_members_as_percent_of_their_mean_size": 34.1}}}, {"quantity": "the energy that passivation takes up, in eV, with atoms exchanged with their elements and the Fermi level at mid-gap in amorphous InGa₃Zn₂O₈"}, {"quantity": "the level +4/+2 with the passivant, in eV over the valence edge of amorphous InGa₃Zn₂O₈", "methods_and_checks": ["Plane-wave PAW DFT, with waves that fade out about a cutoff of 510 eV and end at 561, the one k-point (¼, ¼, ¼) and 0.01 eV of Gaussian smearing. The meta-GGA r²SCAN and the screened hybrid HSE06 each relaxed all the atoms, at a fixed lattice. The learned potential PET-MAD proposed the forms. Each defect is in its lowest held charge, and a group such as OH is whole unless a note says otherwise. A layer's band edges are calculated apart, in the same functional on a k-mesh, and lined up by the potential at its inner atoms. They are the bulk material's, and lack a thin layer's confinement, though a monolayer's are those of the lone sheet. A crystal's have r²SCAN's shift from spin–orbit coupling, which nothing else has, and a glass's lie in the tails of its bands. Against 10 measured activation energies of H₂'s reaction with dangling bonds and of the H's loss, with zero-point terms, HSE06 was 0.35 eV off on average (16% of their size). That missed our marks, but beat predicting no change between like cases. The others' mean misses were: HISS 0.36 eV (17%), r²SCAN 0.39 eV (18%). At the Si and Ge of a channel, its barriers counted from H₂ in the gas were on average 0.33 eV too low (21%), and its energies to free an H atom 0.48 eV too high (18%). Some of the measured barriers count from H₂ dissolved in the oxide, which could move that first error by 0.1 eV (6%) either way. Those are all in Si, SiGe, SiC or SiO₂, and no other material's, passivant's or step's energy was checked. r²SCAN's anharmonic X–H stretches were on average 2.6% from 12 measured ones, some of them on free surfaces. That failed our check, as it did no better between like cases than predicting no change. Against 10 measured levels of dangling bonds at Si and SiC under SiO₂, HSE06 was 0.58 eV off on average (28% of the gap). That failed our check, as it did no better between like cases than predicting no change. On Si its +1/0 levels were on average 0.31 eV too low (28%), and its 0/−1 levels 0.13 eV too high (12%). On SiC those of a C adatom over a second-layer C, which may not be the measured centre, were 2.01 eV too high (62%). Against 46 measured levels of main-group defects in bulk crystals, placed in the middle of such stacks' channels, HSE06 gave a value for 43, and was 0.13 eV off on average (7% of the gap). That missed our marks, but beat predicting no change between like cases. Against 24 measured levels of transition metals placed likewise, HSE06 was 0.18 eV off on average (13% of the gap). That passed our check. Against 9 measured levels in insulators, which are less surely assigned, HSE06 gave a value for 7, and was 0.54 eV off on average (8% of the insulator's calculated gap), mostly too low. That missed our marks, but beat predicting no change between like cases. Against 36 measured valence offsets at insulators, HSE06 was 0.73 eV off on average (36% of their size), mostly too low. That missed our marks, but beat predicting no change between like cases. HSE06's isotropic hyperfine couplings were a median of 22% from 9 measured ones. That missed our marks, but beat predicting no change between like cases."], "members": [{"member": "at a depth of 0.7 Å (O134, which was bonded to three Al)", "note": "In HSE06's charge +4 the passivant has left the vacancy's neighbours, and bonds only to O130 and O62. That charge's energies and levels are those of the open vacancy with the passivant beside it. This site's other passivants may count from the higher form, so their energies needn't compare with these. Bare: In charge +2 the atoms ended in different forms in HSE06 and r²SCAN, so part of their difference is one of structure. Bare: In HSE06's charge +2 the stack has rebonded well beyond the defect, and an atom over 5 Å away has moved by over 1 Å. Its energy and levels include that rearrangement. With the passivant: In r²SCAN charge +4 lies 0.46 eV lower, by its relaxation alone, once the defect has moved to a site nearby, which isn't counted here. With the passivant: In HSE06 these atoms have left their sites in the clean stack, by up to 1.7 Å: in charge +4, +2, +1 and 0, Al179. The energies and levels of such a charge include that rearrangement. With the passivant: In charge +1 the atoms ended in different forms in HSE06 and r²SCAN, so part of their difference is one of structure. With the passivant: In HSE06 the far atoms' potential fits the model of charge +4 poorly, so its correction is less sure.", "HSE06": 2.89, "HISS": 3.61, "TASK": 1.28, "r²SCAN": 1.76}, {"member": "at a depth of 1.2 Å (O101, which was bonded to two Al and one Ga)", "note": "In HSE06's charge +4 the passivant has left the vacancy's neighbours, and bonds only to O216 and O199. That charge's energies and levels are those of the open vacancy with the passivant beside it. Bare: In r²SCAN charge +2 lies 0.56 eV lower, by its relaxation alone, once the defect has moved to a site nearby, which isn't counted here. Bare: In HSE06 these atoms have left their sites in the clean stack, by up to 1.6 Å: in charge +2, Ga11 and Al164; in charge +1, Al164. The energies and levels of such a charge include that rearrangement. With the passivant: In HSE06 these atoms have left their sites in the clean stack, by up to 1.7 Å: in charge +4, Ga11 and Al164; in charge +2, +1 and 0, Al164. The energies and levels of such a charge include that rearrangement."}, {"member": "at a depth of 5.2 Å (O79, which was bonded to four Al)", "note": "In HSE06's charge +4 the passivant has left the vacancy's neighbours, and bonds only to O217 and O212. That charge's energies and levels are those of the open vacancy with the passivant beside it. In HSE06's charge +3 the passivant has left the vacancy's neighbours, and bonds only to O196 and O71. That charge's energies and levels are those of the open vacancy with the passivant beside it. Bare: In charge +1 the atoms ended in different forms in HSE06 and r²SCAN, so part of their difference is one of structure. With the passivant: In charge +3 the atoms ended in different forms in HSE06 and r²SCAN, so part of their difference is one of structure.", "HSE06": 2.04, "HISS": 2.57, "TASK": 1.09, "r²SCAN": 1.09}]}, {"quantity": "the level +2/+1 with the passivant, in eV over the valence edge of amorphous InGa₃Zn₂O₈", "methods_and_checks": ["Plane-wave PAW DFT, with waves that fade out about a cutoff of 510 eV and end at 561, the one k-point (¼, ¼, ¼) and 0.01 eV of Gaussian smearing. The meta-GGA r²SCAN and the screened hybrid HSE06 each relaxed all the atoms, at a fixed lattice. The learned potential PET-MAD proposed the forms. Each defect is in its lowest held charge, and a group such as OH is whole unless a note says otherwise. A layer's band edges are calculated apart, in the same functional on a k-mesh, and lined up by the potential at its inner atoms. They are the bulk material's, and lack a thin layer's confinement, though a monolayer's are those of the lone sheet. A crystal's have r²SCAN's shift from spin–orbit coupling, which nothing else has, and a glass's lie in the tails of its bands. Against 10 measured activation energies of H₂'s reaction with dangling bonds and of the H's loss, with zero-point terms, HSE06 was 0.35 eV off on average (16% of their size). That missed our marks, but beat predicting no change between like cases. The others' mean misses were: HISS 0.36 eV (17%), r²SCAN 0.39 eV (18%). At the Si and Ge of a channel, its barriers counted from H₂ in the gas were on average 0.33 eV too low (21%), and its energies to free an H atom 0.48 eV too high (18%). Some of the measured barriers count from H₂ dissolved in the oxide, which could move that first error by 0.1 eV (6%) either way. Those are all in Si, SiGe, SiC or SiO₂, and no other material's, passivant's or step's energy was checked. r²SCAN's anharmonic X–H stretches were on average 2.6% from 12 measured ones, some of them on free surfaces. That failed our check, as it did no better between like cases than predicting no change. Against 10 measured levels of dangling bonds at Si and SiC under SiO₂, HSE06 was 0.58 eV off on average (28% of the gap). That failed our check, as it did no better between like cases than predicting no change. On Si its +1/0 levels were on average 0.31 eV too low (28%), and its 0/−1 levels 0.13 eV too high (12%). On SiC those of a C adatom over a second-layer C, which may not be the measured centre, were 2.01 eV too high (62%). Against 46 measured levels of main-group defects in bulk crystals, placed in the middle of such stacks' channels, HSE06 gave a value for 43, and was 0.13 eV off on average (7% of the gap). That missed our marks, but beat predicting no change between like cases. Against 24 measured levels of transition metals placed likewise, HSE06 was 0.18 eV off on average (13% of the gap). That passed our check. Against 9 measured levels in insulators, which are less surely assigned, HSE06 gave a value for 7, and was 0.54 eV off on average (8% of the insulator's calculated gap), mostly too low. That missed our marks, but beat predicting no change between like cases. Against 36 measured valence offsets at insulators, HSE06 was 0.73 eV off on average (36% of their size), mostly too low. That missed our marks, but beat predicting no change between like cases. HSE06's isotropic hyperfine couplings were a median of 22% from 9 measured ones. That missed our marks, but beat predicting no change between like cases."], "members": [{"member": "at a depth of 0.7 Å (O134, which was bonded to three Al)", "note": "In HSE06 these two charges are never the lowest together. In HSE06's charge +4 the passivant has left the vacancy's neighbours, and bonds only to O130 and O62. That charge's energies and levels are those of the open vacancy with the passivant beside it. This site's other passivants may count from the higher form, so their energies needn't compare with these. Bare: In charge +2 the atoms ended in different forms in HSE06 and r²SCAN, so part of their difference is one of structure. Bare: In HSE06's charge +2 the stack has rebonded well beyond the defect, and an atom over 5 Å away has moved by over 1 Å. Its energy and levels include that rearrangement. With the passivant: In r²SCAN charge +4 lies 0.46 eV lower, by its relaxation alone, once the defect has moved to a site nearby, which isn't counted here. With the passivant: In HSE06 these atoms have left their sites in the clean stack, by up to 1.7 Å: in charge +4, +2, +1 and 0, Al179. The energies and levels of such a charge include that rearrangement. With the passivant: In charge +1 the atoms ended in different forms in HSE06 and r²SCAN, so part of their difference is one of structure. With the passivant: In HSE06 the far atoms' potential fits the model of charge +4 poorly, so its correction is less sure.", "HSE06": 5.0, "HISS": 5.55, "TASK": 4.7, "r²SCAN": 4.02}, {"member": "at a depth of 1.2 Å (O101, which was bonded to two Al and one Ga)", "note": "In HSE06 these two charges are never the lowest together. In HSE06's charge +4 the passivant has left the vacancy's neighbours, and bonds only to O216 and O199. That charge's energies and levels are those of the open vacancy with the passivant beside it. Bare: In r²SCAN charge +2 lies 0.56 eV lower, by its relaxation alone, once the defect has moved to a site nearby, which isn't counted here. Bare: In HSE06 these atoms have left their sites in the clean stack, by up to 1.6 Å: in charge +2, Ga11 and Al164; in charge +1, Al164. The energies and levels of such a charge include that rearrangement. With the passivant: In HSE06 these atoms have left their sites in the clean stack, by up to 1.7 Å: in charge +4, Ga11 and Al164; in charge +2, +1 and 0, Al164. The energies and levels of such a charge include that rearrangement.", "HSE06": 4.63, "HISS": 5.27, "TASK": 3.93, "r²SCAN": 3.69}, {"member": "at a depth of 5.2 Å (O79, which was bonded to four Al)", "note": "In HSE06 these two charges are never the lowest together. In HSE06's charge +4 the passivant has left the vacancy's neighbours, and bonds only to O217 and O212. That charge's energies and levels are those of the open vacancy with the passivant beside it. In HSE06's charge +3 the passivant has left the vacancy's neighbours, and bonds only to O196 and O71. That charge's energies and levels are those of the open vacancy with the passivant beside it. Bare: In charge +1 the atoms ended in different forms in HSE06 and r²SCAN, so part of their difference is one of structure. With the passivant: In charge +3 the atoms ended in different forms in HSE06 and r²SCAN, so part of their difference is one of structure.", "HSE06": 5.82, "HISS": 6.53, "TASK": 5.0, "r²SCAN": 4.7}], "agreement": {"margin": 0.05, "HISS against HSE06": {"on_each_member's_sign": {"agree": 3, "disagree": 0}, "on_each_pair's_order": {"agree": 3, "disagree": 0}, "mean_difference": 0.633, "mean_absolute_difference_as_percent_of_the_mean_size": 12.3, "mean_absolute_difference_in_changes_between_members_as_percent_of_their_mean_size": 13.4}, "TASK against HSE06": {"on_each_member's_sign": {"agree": 3, "disagree": 0}, "on_each_pair's_order": {"agree": 3, "disagree": 0}, "mean_difference": -0.607, "mean_absolute_difference_as_percent_of_the_mean_size": 11.8, "mean_absolute_difference_in_changes_between_members_as_percent_of_their_mean_size": 43.7}, "r²SCAN against HSE06": {"on_each_member's_sign": {"agree": 3, "disagree": 0}, "on_each_pair's_order": {"agree": 3, "disagree": 0}, "mean_difference": -1.01, "mean_absolute_difference_as_percent_of_the_mean_size": 19.7, "mean_absolute_difference_in_changes_between_members_as_percent_of_their_mean_size": 15.1}}}, {"quantity": "the level +2/0 with the passivant, in eV over the valence edge of amorphous InGa₃Zn₂O₈", "methods_and_checks": ["Plane-wave PAW DFT, with waves that fade out about a cutoff of 510 eV and end at 561, the one k-point (¼, ¼, ¼) and 0.01 eV of Gaussian smearing. The meta-GGA r²SCAN and the screened hybrid HSE06 each relaxed all the atoms, at a fixed lattice. The learned potential PET-MAD proposed the forms. Each defect is in its lowest held charge, and a group such as OH is whole unless a note says otherwise. A layer's band edges are calculated apart, in the same functional on a k-mesh, and lined up by the potential at its inner atoms. They are the bulk material's, and lack a thin layer's confinement, though a monolayer's are those of the lone sheet. A crystal's have r²SCAN's shift from spin–orbit coupling, which nothing else has, and a glass's lie in the tails of its bands. Against 10 measured activation energies of H₂'s reaction with dangling bonds and of the H's loss, with zero-point terms, HSE06 was 0.35 eV off on average (16% of their size). That missed our marks, but beat predicting no change between like cases. The others' mean misses were: HISS 0.36 eV (17%), r²SCAN 0.39 eV (18%). At the Si and Ge of a channel, its barriers counted from H₂ in the gas were on average 0.33 eV too low (21%), and its energies to free an H atom 0.48 eV too high (18%). Some of the measured barriers count from H₂ dissolved in the oxide, which could move that first error by 0.1 eV (6%) either way. Those are all in Si, SiGe, SiC or SiO₂, and no other material's, passivant's or step's energy was checked. r²SCAN's anharmonic X–H stretches were on average 2.6% from 12 measured ones, some of them on free surfaces. That failed our check, as it did no better between like cases than predicting no change. Against 10 measured levels of dangling bonds at Si and SiC under SiO₂, HSE06 was 0.58 eV off on average (28% of the gap). That failed our check, as it did no better between like cases than predicting no change. On Si its +1/0 levels were on average 0.31 eV too low (28%), and its 0/−1 levels 0.13 eV too high (12%). On SiC those of a C adatom over a second-layer C, which may not be the measured centre, were 2.01 eV too high (62%). Against 46 measured levels of main-group defects in bulk crystals, placed in the middle of such stacks' channels, HSE06 gave a value for 43, and was 0.13 eV off on average (7% of the gap). That missed our marks, but beat predicting no change between like cases. Against 24 measured levels of transition metals placed likewise, HSE06 was 0.18 eV off on average (13% of the gap). That passed our check. Against 9 measured levels in insulators, which are less surely assigned, HSE06 gave a value for 7, and was 0.54 eV off on average (8% of the insulator's calculated gap), mostly too low. That missed our marks, but beat predicting no change between like cases. Against 36 measured valence offsets at insulators, HSE06 was 0.73 eV off on average (36% of their size), mostly too low. That missed our marks, but beat predicting no change between like cases. HSE06's isotropic hyperfine couplings were a median of 22% from 9 measured ones. That missed our marks, but beat predicting no change between like cases."], "members": [{"member": "at a depth of 0.7 Å (O134, which was bonded to three Al)", "note": "In HSE06's charge +4 the passivant has left the vacancy's neighbours, and bonds only to O130 and O62. That charge's energies and levels are those of the open vacancy with the passivant beside it. This site's other passivants may count from the higher form, so their energies needn't compare with these. Bare: In charge +2 the atoms ended in different forms in HSE06 and r²SCAN, so part of their difference is one of structure. Bare: In HSE06's charge +2 the stack has rebonded well beyond the defect, and an atom over 5 Å away has moved by over 1 Å. Its energy and levels include that rearrangement. With the passivant: In r²SCAN charge +4 lies 0.46 eV lower, by its relaxation alone, once the defect has moved to a site nearby, which isn't counted here. With the passivant: In HSE06 these atoms have left their sites in the clean stack, by up to 1.7 Å: in charge +4, +2, +1 and 0, Al179. The energies and levels of such a charge include that rearrangement. With the passivant: In charge +1 the atoms ended in different forms in HSE06 and r²SCAN, so part of their difference is one of structure. With the passivant: In HSE06 the far atoms' potential fits the model of charge +4 poorly, so its correction is less sure.", "HSE06": 3.25, "HISS": 3.79, "TASK": 2.51, "r²SCAN": 2.35}, {"member": "at a depth of 1.2 Å (O101, which was bonded to two Al and one Ga)", "note": "In HSE06's charge +4 the passivant has left the vacancy's neighbours, and bonds only to O216 and O199. That charge's energies and levels are those of the open vacancy with the passivant beside it. Bare: In r²SCAN charge +2 lies 0.56 eV lower, by its relaxation alone, once the defect has moved to a site nearby, which isn't counted here. Bare: In HSE06 these atoms have left their sites in the clean stack, by up to 1.6 Å: in charge +2, Ga11 and Al164; in charge +1, Al164. The energies and levels of such a charge include that rearrangement. With the passivant: In HSE06 these atoms have left their sites in the clean stack, by up to 1.7 Å: in charge +4, Ga11 and Al164; in charge +2, +1 and 0, Al164. The energies and levels of such a charge include that rearrangement.", "HSE06": 3.68, "HISS": 4.26, "TASK": 2.96, "r²SCAN": 2.74}, {"member": "at a depth of 5.2 Å (O79, which was bonded to four Al)", "note": "In HSE06's charge +4 the passivant has left the vacancy's neighbours, and bonds only to O217 and O212. That charge's energies and levels are those of the open vacancy with the passivant beside it. In HSE06's charge +3 the passivant has left the vacancy's neighbours, and bonds only to O196 and O71. That charge's energies and levels are those of the open vacancy with the passivant beside it. Bare: In charge +1 the atoms ended in different forms in HSE06 and r²SCAN, so part of their difference is one of structure. With the passivant: In charge +3 the atoms ended in different forms in HSE06 and r²SCAN, so part of their difference is one of structure.", "HSE06": 3.91, "HISS": 4.57, "TASK": 2.96, "r²SCAN": 2.94}], "agreement": {"margin": 0.05, "HISS against HSE06": {"on_each_member's_sign": {"agree": 3, "disagree": 0}, "on_each_pair's_order": {"agree": 3, "disagree": 0}, "mean_difference": 0.593, "mean_absolute_difference_as_percent_of_the_mean_size": 16.4, "mean_absolute_difference_in_changes_between_members_as_percent_of_their_mean_size": 18.2}, "TASK against HSE06": {"on_each_member's_sign": {"agree": 3, "disagree": 0}, "on_each_pair's_order": {"agree": 2, "disagree": 0, "too_close_to_tell": 1}, "mean_difference": -0.803, "mean_absolute_difference_as_percent_of_the_mean_size": 22.2, "mean_absolute_difference_in_changes_between_members_as_percent_of_their_mean_size": 34.8}, "r²SCAN against HSE06": {"on_each_member's_sign": {"agree": 3, "disagree": 0}, "on_each_pair's_order": {"agree": 3, "disagree": 0}, "mean_difference": -0.937, "mean_absolute_difference_as_percent_of_the_mean_size": 25.9, "mean_absolute_difference_in_changes_between_members_as_percent_of_their_mean_size": 10.6}}}, {"quantity": "the level +1/0 with the passivant, in eV over the valence edge of amorphous InGa₃Zn₂O₈", "methods_and_checks": ["Plane-wave PAW DFT, with waves that fade out about a cutoff of 510 eV and end at 561, the one k-point (¼, ¼, ¼) and 0.01 eV of Gaussian smearing. The meta-GGA r²SCAN and the screened hybrid HSE06 each relaxed all the atoms, at a fixed lattice. The learned potential PET-MAD proposed the forms. Each defect is in its lowest held charge, and a group such as OH is whole unless a note says otherwise. A layer's band edges are calculated apart, in the same functional on a k-mesh, and lined up by the potential at its inner atoms. They are the bulk material's, and lack a thin layer's confinement, though a monolayer's are those of the lone sheet. A crystal's have r²SCAN's shift from spin–orbit coupling, which nothing else has, and a glass's lie in the tails of its bands. Against 10 measured activation energies of H₂'s reaction with dangling bonds and of the H's loss, with zero-point terms, HSE06 was 0.35 eV off on average (16% of their size). That missed our marks, but beat predicting no change between like cases. The others' mean misses were: HISS 0.36 eV (17%), r²SCAN 0.39 eV (18%). At the Si and Ge of a channel, its barriers counted from H₂ in the gas were on average 0.33 eV too low (21%), and its energies to free an H atom 0.48 eV too high (18%). Some of the measured barriers count from H₂ dissolved in the oxide, which could move that first error by 0.1 eV (6%) either way. Those are all in Si, SiGe, SiC or SiO₂, and no other material's, passivant's or step's energy was checked. r²SCAN's anharmonic X–H stretches were on average 2.6% from 12 measured ones, some of them on free surfaces. That failed our check, as it did no better between like cases than predicting no change. Against 10 measured levels of dangling bonds at Si and SiC under SiO₂, HSE06 was 0.58 eV off on average (28% of the gap). That failed our check, as it did no better between like cases than predicting no change. On Si its +1/0 levels were on average 0.31 eV too low (28%), and its 0/−1 levels 0.13 eV too high (12%). On SiC those of a C adatom over a second-layer C, which may not be the measured centre, were 2.01 eV too high (62%). Against 46 measured levels of main-group defects in bulk crystals, placed in the middle of such stacks' channels, HSE06 gave a value for 43, and was 0.13 eV off on average (7% of the gap). That missed our marks, but beat predicting no change between like cases. Against 24 measured levels of transition metals placed likewise, HSE06 was 0.18 eV off on average (13% of the gap). That passed our check. Against 9 measured levels in insulators, which are less surely assigned, HSE06 gave a value for 7, and was 0.54 eV off on average (8% of the insulator's calculated gap), mostly too low. That missed our marks, but beat predicting no change between like cases. Against 36 measured valence offsets at insulators, HSE06 was 0.73 eV off on average (36% of their size), mostly too low. That missed our marks, but beat predicting no change between like cases. HSE06's isotropic hyperfine couplings were a median of 22% from 9 measured ones. That missed our marks, but beat predicting no change between like cases."], "members": [{"member": "at a depth of 0.7 Å (O134, which was bonded to three Al)", "note": "In HSE06 these two charges are never the lowest together. In HSE06's charge +4 the passivant has left the vacancy's neighbours, and bonds only to O130 and O62. That charge's energies and levels are those of the open vacancy with the passivant beside it. This site's other passivants may count from the higher form, so their energies needn't compare with these. Bare: In charge +2 the atoms ended in different forms in HSE06 and r²SCAN, so part of their difference is one of structure. Bare: In HSE06's charge +2 the stack has rebonded well beyond the defect, and an atom over 5 Å away has moved by over 1 Å. Its energy and levels include that rearrangement. With the passivant: In r²SCAN charge +4 lies 0.46 eV lower, by its relaxation alone, once the defect has moved to a site nearby, which isn't counted here. With the passivant: In HSE06 these atoms have left their sites in the clean stack, by up to 1.7 Å: in charge +4, +2, +1 and 0, Al179. The energies and levels of such a charge include that rearrangement. With the passivant: In charge +1 the atoms ended in different forms in HSE06 and r²SCAN, so part of their difference is one of structure. With the passivant: In HSE06 the far atoms' potential fits the model of charge +4 poorly, so its correction is less sure.", "HSE06": 1.5, "HISS": 2.03, "TASK": 0.32, "r²SCAN": 0.68}, {"member": "at a depth of 1.2 Å (O101, which was bonded to two Al and one Ga)", "note": "In HSE06 these two charges are never the lowest together. In HSE06's charge +4 the passivant has left the vacancy's neighbours, and bonds only to O216 and O199. That charge's energies and levels are those of the open vacancy with the passivant beside it. Bare: In r²SCAN charge +2 lies 0.56 eV lower, by its relaxation alone, once the defect has moved to a site nearby, which isn't counted here. Bare: In HSE06 these atoms have left their sites in the clean stack, by up to 1.6 Å: in charge +2, Ga11 and Al164; in charge +1, Al164. The energies and levels of such a charge include that rearrangement. With the passivant: In HSE06 these atoms have left their sites in the clean stack, by up to 1.7 Å: in charge +4, Ga11 and Al164; in charge +2, +1 and 0, Al164. The energies and levels of such a charge include that rearrangement.", "HSE06": 2.74, "HISS": 3.24, "TASK": 1.99, "r²SCAN": 1.79}, {"member": "at a depth of 5.2 Å (O79, which was bonded to four Al)", "note": "In HSE06 these two charges are never the lowest together. In HSE06's charge +4 the passivant has left the vacancy's neighbours, and bonds only to O217 and O212. That charge's energies and levels are those of the open vacancy with the passivant beside it. In HSE06's charge +3 the passivant has left the vacancy's neighbours, and bonds only to O196 and O71. That charge's energies and levels are those of the open vacancy with the passivant beside it. Bare: In charge +1 the atoms ended in different forms in HSE06 and r²SCAN, so part of their difference is one of structure. With the passivant: In charge +3 the atoms ended in different forms in HSE06 and r²SCAN, so part of their difference is one of structure.", "HSE06": 1.99, "HISS": 2.61, "TASK": 0.92, "r²SCAN": 1.18}], "agreement": {"margin": 0.05, "HISS against HSE06": {"on_each_member's_sign": {"agree": 3, "disagree": 0}, "on_each_pair's_order": {"agree": 3, "disagree": 0}, "mean_difference": 0.55, "mean_absolute_difference_as_percent_of_the_mean_size": 26.5, "mean_absolute_difference_in_changes_between_members_as_percent_of_their_mean_size": 9.7}, "TASK against HSE06": {"on_each_member's_sign": {"agree": 3, "disagree": 0}, "on_each_pair's_order": {"agree": 3, "disagree": 0}, "mean_difference": -1.0, "mean_absolute_difference_as_percent_of_the_mean_size": 48.2, "mean_absolute_difference_in_changes_between_members_as_percent_of_their_mean_size": 34.7}, "r²SCAN against HSE06": {"on_each_member's_sign": {"agree": 3, "disagree": 0}, "on_each_pair's_order": {"agree": 3, "disagree": 0}, "mean_difference": -0.86, "mean_absolute_difference_as_percent_of_the_mean_size": 41.4, "mean_absolute_difference_in_changes_between_members_as_percent_of_their_mean_size": 11.3}}}]}